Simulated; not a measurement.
{"formula": "Eu2O2(SO4)", "space_group": "C2/c", "property": "sound speeds, the Debye temperature, and rough estimates of the thermal conductivity", "method": {"name": "Christoffel's equation for sound, starting from the crystal as relaxed in rev-vdW-DF2", "program": "VASP 6.6.1", "in_general": "The elastic constants, from strained cells in the ground state's own method, give the speeds and the Debye temperature. Cahill's model gives the conductivity of a glass, and Slack's formula a rough one for the crystal, with no scattering calculated and the anharmonicity guessed from Poisson's ratio. In our test on 51 measured crystals, with r²SCAN's elastic constants, Slack's was typically off by a factor of 2.6, either way. The ground state's own program gives the stresses. Our own scripts fit the elastic constants to them, and apply the published formulas.", "caveats": ["The ground state's runs didn't search the filling of the open d or f shell, so a state of lower energy, perhaps with a gap, may have been missed."]}, "values": {"longitudinal_sound_speed_of_a_polycrystal_in_km/s": null, "shear_sound_speed_of_a_polycrystal_in_km/s": null, "Debye_mean_of_the_sound_speeds_in_km/s": null, "highest_sound_speed_in_any_direction_in_km/s": null, "lowest_sound_speed_in_any_direction_in_km/s": null, "acoustic_impedance_of_a_polycrystal_in_MRayl": null, "Debye_temperature_from_the_elastic_constants_in_K": null, "least_lattice_thermal_conductivity_at_300_K_by_Cahill's_model_in_W/(m_K)": null, "lattice_thermal_conductivity_at_300_K_by_Slack's_formula_in_W/(m_K)": null}, "structure": {"cell": {"a": 13.672, "b": 4.224, "c": 8.194, "beta": 107.87}, "sites": [["Eu", "8f", 0.1695, 0.0101, 0.0841], ["S", "4e", 0, 0.4454, 0.25], ["O", "8f", 0.0012, 0.2363, 0.3985], ["O", "8f", 0.0943, 0.3568, 0.7963], ["O", "8f", 0.245, 0.4809, 0.6225]], "relaxed_in": "rev-vdW-DF2", "starting_structure": "a measured one from the Crystallography Open Database"}, "notes_on_the_results": {"notes": ["Sound, from the elastic constants by VASP's rev-vdW-DF2: not settled, since a strained cell's calculation failed."]}, "run_times": {"this_calculation": ["The learned potential PET-OMat, finite-difference Hessian to precondition DFT's relaxation, 7 runs (18 atoms): 11 to 15 s each on 4 vCPUs (AMD EPYC), summing to 93 s.", "VASP, rev-vdW-DF2 relaxation in a fixed cell for the elastic constants, 6 runs (18 atoms, 1,008 k-points, spin-polarised): from 1.7 h (3 steps) to 6.7 h (4 steps) on 32 vCPUs (AMD EPYC), summing to 20 h.", "VASP, rev-vdW-DF2 relaxation in a fixed cell for the elastic constants, unfinished (18 atoms, 1,008 k-points, spin-polarised): 11 h on 32 vCPUs (AMD EPYC).", "Together these used 1009 vCPU-hours."]}}